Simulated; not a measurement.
{"formula": "La2Np2O7", "space_group": "Fd-3m", "property": "refractive index and optical absorption", "method": {"name": "r²SCAN by independent particles, moved to HSE06's gap, without excitons, local fields, phonons or spin–orbit coupling", "program": "dft", "known_error": "We have no test on magnets, and in our tests on 54 other crystals with direct gaps over 1.2 eV, it missed the refractive index measured below the gap by 3% on average."}, "notes": ["Spin–orbit coupling, which is left out, splits a partly filled f shell, and may change the gap and this spectrum markedly.", "The onsets share the error of HSE06's gap. We have no test on such magnets, and in our tests on four magnetic dioxides of actinides HSE06 missed the measured gap by 0.3 eV on average.", "The remaining notes are on the crystal's structure and ground state.", "A partly filled 5f shell has several states in r²SCAN, and a calculation can end in one that is up to 0.1 eV per atom above the lowest, with another gap and another ranking of the magnetic orders.", "The ground state's moments on neptunium are the spins alone, without the orbital moments that spin–orbit coupling brings. The real moments on neptunium, and their order, may be quite different, or they may vanish.", "r²SCAN puts the filled 5f levels of neptunium too high and the empty ones too low, so the real gap may be much wider than r²SCAN's, as it was by 1.5 to 2 eV in our tests of three dioxides.", "With spin–orbit coupling a gap in r²SCAN is usually too narrow, so it needn't be nearer the real one than the gap without.", "r²SCAN can choose the wrong magnetic order, or give one to a crystal that really has none."], "caution": "Some of these results are doubtful; see the notes after them.", "structure": {"origin_choice": 2, "cell": {"a": 11.182}, "sites": [["La", "16c", 0, 0, 0], ["Np", "16d", 0.5, 0.5, 0.5], ["O", "8a", 0.125, 0.125, 0.125], ["O", "48f", 0.4072, 0.125, 0.125]], "relaxed_in": "r²SCAN", "starting_structure": "a calculated one from the Alexandria database"}, "values": {"refractive_index_at_long_wavelengths": 2.14, "electronic_permittivity": 4.57, "refractive_index_at_589_nm": 2.27, "abbe_number": null, "onset_of_direct_absorption_at_1_per_μm_eV": 2.75, "onset_above_band_gap_eV": 0.32, "onset_of_direct_absorption_at_10_per_μm_eV": 2.8, "direct_absorption_at_589_nm_per_μm": 0, "efficiency_of_an_ideal_solar_cell_0.5_μm_thick_by_direct_absorption_percent": 8.6}, "ground_state": {"method": "r²SCAN", "program": "dft", "energy_above_hull_meV_per_atom": 28, "magnetic_order": "ferromagnetic"}, "notes_on_the_results": {"notes": ["Every transition is moved up by 1.55 eV, which makes the least direct gap 2.43 eV, as in HSE06. That is also its band gap.", "The transition across r²SCAN's least direct gap, at Γ, is forbidden or nearly so: its Kane energy 2|p|²/m is under 0.01 eV. No transition at that point up to 3.0 eV higher has a mean Kane energy of 1 eV.", "Direct absorption that is under 1 per μm, but can still matter in a thick piece, begins at the least direct gap of 2.43 eV.", "Up to 9 eV, the mean ε₂, smoothed by 0.1 eV, has peaks of 2.8 at 2.9 eV, 3.3 at 3.3 eV, 0.81 at 4.4 eV and 5.1 at 7.7 eV.", "The index rises by 0.2143 from 656 to 486 nm, for an Abbe number of 5.9, which doesn't count, since the crystal absorbs at or near those wavelengths.", "Sunlight (AM1.5G) offers 7.1 mA/cm² above the band gap of 2.43 eV, of which a film 500 nm thick on a mirror, with no reflection at its front, absorbs 4.4. With only the radiative loss of a perfect absorber with that gap, a film's efficiency would be 8.6%. That is as uncertain as the absorption near the edge.", "The shift exceeds the gap that it corrects, so the strength of the absorption near the edge is uncertain. Where that absorption is strong, the index is uncertain too, even at long wavelengths. In a magnet one shift for all transitions is crude, and those within an ion's own shell, which colour many such crystals, are missing. With Np, spin–orbit coupling could lower the edge by anything from almost nothing to about 1.2 eV, and no value from this spectrum is corrected for that. If p, d or f levels of Np form a band edge, spin–orbit coupling mixes them, which can brighten a weak or forbidden transition, though not one that parity forbids. r²SCAN misplaces the f levels of La and Np, so the transitions from or to them are unreliable."]}, "run_times": {"this_property": ["HSE06 single point with band energies, 2 runs (22 atoms, 3×3×3 k-mesh, bands at 3 k-points, spin-polarised): 2.3 to 5.1 min each on 16 vCPUs.", "PBEsol+U single point, 2 runs (22 atoms, 2×2×2 k-mesh, spin-polarised): 22 to 24 s each on 4 vCPUs (Intel Xeon).", "PBEsol+U search for the lowest filling of the orbitals (22 atoms, 2×2×2 k-mesh, spin-polarised, light settings): 48 s on 4 vCPUs (Intel Xeon).", "r²SCAN single point with independent-particle optics, 2 runs (22 atoms, 128 k-points, spin-polarised): 2.0 min (1 k-point for the optics, 126 empty bands) and 32 min (168 empty bands, k·p interpolation between the k-points) on 4 vCPUs (Intel Xeon).", "Together these used 4.3 vCPU-hours."]}}